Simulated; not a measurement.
{"formula": "Sc12Ir3Br16", "space_group": "P-1", "property": "magnetic moments under pressure", "method": {"name": "r²SCAN+rVV10, from cells of slightly less and more volume with the shape and atoms relaxed, at 0 K", "program": "dft", "known_error": "In our tests of r²SCAN on three strongly magnetic metals, the net moment's fall with pressure was within 12% of the measured one in two of them, but three times too small in YFe₂, and in 29 crystals whose d ln m/d ln V was 1 or more, another meta-GGA found no magnetic order in half, and typically differed by a factor of two in the rest."}, "notes": ["Its molecules, chains or layers are only weakly bound to one another, so the modulus, and any slope per GPa, is rough.", "The remaining notes are on the crystal's structure and ground state.", "The ground state's band edges weren't searched for again with spin–orbit coupling, so its gap with that may be too wide. The ground state's two gaps alone don't show whether spin–orbit coupling has inverted the bands.", "Without a U, r²SCAN+rVV10 can turn an insulating oxide or halide with moments into a metal.", "r²SCAN+rVV10 can give a metal moments that are too large, or that the real one lacks, and can choose the wrong order."], "caution": "Some of these results are doubtful; see the notes after them.", "values": {"log_moment_slope_with_log_volume": null, "hydrostatic_bulk_modulus_GPa": 14.2}, "structure": {"cell": {"a": 8.873, "b": 10.497, "c": 11.184, "alpha": 116.48, "beta": 102.13, "gamma": 101.84}, "sites": [["Sc", "2i", 0.0771, 0.7451, 0.844], ["Sc", "2i", 0.1379, 0.0367, 0.811], ["Sc", "2i", 0.2247, 0.9637, 0.1893], ["Sc", "2i", 0.286, 0.2564, 0.1561], ["Sc", "2i", 0.3947, 0.8401, 0.7477], ["Sc", "2i", 0.4546, 0.7902, 0.0236], ["Ir", "1a", 0, 0, 0], ["Ir", "2i", 0.3405, 0.0004, 0.999], ["Br", "2i", 0.0637, 0.7441, 0.5947], ["Br", "2i", 0.0771, 0.914, 0.3552], ["Br", "2i", 0.1621, 0.6569, 0.0369], ["Br", "2i", 0.1989, 0.4963, 0.296], ["Br", "2i", 0.3107, 0.3429, 0.9571], ["Br", "2i", 0.331, 0.569, 0.739], ["Br", "2i", 0.4009, 0.2574, 0.4053], ["Br", "2i", 0.4453, 0.0655, 0.6838]], "relaxed_in": "r²SCAN+rVV10", "starting_structure": "a calculated one from the Materials Project"}, "ground_state": {"method": "r²SCAN+rVV10", "program": "dft", "energy_above_hull_meV_per_atom": 0, "magnetic_order": "ferromagnetic", "kind_of_order_is_decided_in_this_method": false}, "notes_on_the_results": {"notes": ["With 2% less and more volume (steps of 0.02 in ln V), and the shape and atoms relaxed, in the same magnetic order, the pressure changes by +0.32 and −0.25 GPa, which is a bulk modulus of 14.2 GPa. Each 1% of volume changes a by 0.06%, b by 0.48% and c by 0.42%, and the angles too.", "The moments are too weak for a slope, at 0.043 μB per atom. From the squeezed cell to the stretched one, the integral of the spin density's size is 0.043, 0.043 and 0.043 μB per atom.", "Spin–orbit coupling may invert the bands, and these values, which leave it out, could then be far off.", "The remaining notes are on the crystal's structure and ground state.", "The magnetic order is undecided, since a rougher run with opposed spins, which are slight within the atomic spheres, ended near or below parallel spins and wasn't followed up.", "The ground state's Fermi level lies less than 0.1 eV below a gap of about 0.9 eV, with 1 hole between them for every 31 atoms."]}, "run_times": {"this_property": ["r²SCAN+rVV10 relaxation in a fixed cell, 11 runs (31 atoms, 120 k-points, spin-polarised): from 3.4 min (1 step) to 14 min (6 steps) on 16 vCPUs (AMD EPYC), summing to 88 min."]}}